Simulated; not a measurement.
{"formula": "Li3CuO3", "space_group": "P4_2/mnm", "property": "infrared spectrum", "method": {"name": "r²SCAN, from the harmonic vibrations at Γ and the Born charges", "program": "dft", "known_error": "In our tests of r²SCAN on 200 measured infrared and Raman lines of 41 crystals, half of the frequencies were within 1.6% and nine in ten within 7%, soft ones worst, but no intensity was compared with a measurement."}, "notes": ["By symmetry, the optical modes are 7A1g + 7B1g + 7B2g + 7Eg, seen in Raman spectra alone; 4A2u + 13Eu, seen in infrared spectra alone; and 2A1u + 7A2g + 5B1u + 2B2u, seen in neither.", "Only a few kinds of bond are examined in naming a mode's motion, so it may also stretch others.", "The lines are at their harmonic, transverse frequencies. Stability away from Γ wasn't calculated. Intensities are areas, averaged over directions and for a mole of the formula as it's written. A relative one has the largest as 100, and is null where symmetry forbids the line. Brackets give the direction of the field that is absorbed. Only the main shares of the kinetic energy are given.", "The remaining notes are on the crystal's structure and ground state.", "In our tests on oxides and fluorides of Cu or Ag that is beyond divalent, the gap in r²SCAN was typically 45 to 65% narrower than HSE06's, which may itself be too wide."], "structure": {"cell": {"a": 8.658, "c": 3.563}, "sites": [["Li", "4f", 0.167, 0.167, 0], ["Li", "8i", 0.1404, 0.603, 0], ["Cu", "4f", 0.3867, 0.3867, 0], ["O", "4g", 0.3985, 0.6015, 0], ["O", "8i", 0.1776, 0.3877, 0]], "relaxed_in": "r²SCAN", "starting_structure": "a calculated one from the Materials Project"}, "values": {"infrared_active_lines": 17, "strongest_line_cm-1": 595, "its_intensity_km_per_mol": 1014, "total_intensity_km_per_mol": 3192, "highest_polar_longitudinal_frequency_cm-1": 703, "lines": [{"frequency_cm-1": 124, "symmetry": "Eg", "relative_intensity": null, "raman_active": true, "kinetic_energy": "O 44%, Cu 40%, Li 16%", "motion": "turns Cu₂O₆ groups"}, {"frequency_cm-1": 125, "symmetry": "B1u", "relative_intensity": null, "raman_active": false, "kinetic_energy": "Cu 55%, O 36%"}, {"frequency_cm-1": 126, "symmetry": "Eu (⊥ c)", "relative_intensity": 27, "raman_active": false, "kinetic_energy": "Li 67%, Cu 17%, O 16%"}, {"frequency_cm-1": 127, "symmetry": "B1g", "relative_intensity": null, "raman_active": true, "kinetic_energy": "O 38%, Cu 32%, Li 30%", "motion": "turns Cu₂O₆ groups"}, {"frequency_cm-1": 146, "symmetry": "B1g", "relative_intensity": null, "raman_active": true, "kinetic_energy": "Li 74%, Cu 17%"}, {"frequency_cm-1": 148, "symmetry": "A2g", "relative_intensity": null, "raman_active": false, "kinetic_energy": "Li 46%, O 33%, Cu 21%"}, {"frequency_cm-1": 157, "symmetry": "Eu (⊥ c)", "relative_intensity": 14, "raman_active": false, "kinetic_energy": "Cu 50%, O 32%, Li 18%", "motion": "shifts Cu₂O₆ groups"}, {"frequency_cm-1": 162, "symmetry": "A1u", "relative_intensity": null, "raman_active": false, "kinetic_energy": "O 73%, Li 27%", "motion": "bends Cu₂O₆ groups"}, {"frequency_cm-1": 196, "symmetry": "B1u", "relative_intensity": null, "raman_active": false, "kinetic_energy": "O 53%, Cu 31%, Li 17%"}, {"frequency_cm-1": 211, "symmetry": "A1g", "relative_intensity": null, "raman_active": true, "kinetic_energy": "Cu 38%, O 32%, Li 31%", "motion": "bends Cu₂O₆ groups"}, {"frequency_cm-1": 211, "symmetry": "Eg", "relative_intensity": null, "raman_active": true, "kinetic_energy": "O 52%, Cu 34%", "motion": "turns Cu₂O₆ groups"}, {"frequency_cm-1": 223, "symmetry": "Eg", "relative_intensity": null, "raman_active": true, "kinetic_energy": "O 65%, Li 23%", "motion": "bends Cu₂O₆ groups"}, {"frequency_cm-1": 227, "symmetry": "B2g", "relative_intensity": null, "raman_active": true, "kinetic_energy": "Li 78%"}, {"frequency_cm-1": 227, "symmetry": "A2u (∥ c)", "relative_intensity": 0, "raman_active": false, "kinetic_energy": "O 64%, Cu 19%, Li 17%", "motion": "bends Cu₂O₆ groups"}, {"frequency_cm-1": 233, "symmetry": "Eu (⊥ c)", "relative_intensity": 32, "raman_active": false, "kinetic_energy": "Li 87%"}, {"frequency_cm-1": 265, "symmetry": "A2g", "relative_intensity": null, "raman_active": false, "kinetic_energy": "Cu 48%, O 29%, Li 23%", "motion": "bends Cu₂O₆ groups"}, {"frequency_cm-1": 272, "symmetry": "B2u", "relative_intensity": null, "raman_active": false, "kinetic_energy": "O 84%, Li 16%", "motion": "bends Cu₂O₆ groups"}, {"frequency_cm-1": 284, "symmetry": "A1g", "relative_intensity": null, "raman_active": true, "kinetic_energy": "Li 69%, Cu 16%, O 16%"}, {"frequency_cm-1": 292, "symmetry": "A2u (∥ c)", "relative_intensity": 0, "raman_active": false, "kinetic_energy": "O 48%, Cu 32%, Li 20%", "motion": "bends Cu₂O₆ groups"}, {"frequency_cm-1": 298, "symmetry": "B2g", "relative_intensity": null, "raman_active": true, "kinetic_energy": "Cu 63%, Li 19%, O 17%", "motion": "bends Cu₂O₆ groups"}, {"frequency_cm-1": 304, "symmetry": "Eg", "relative_intensity": null, "raman_active": true, "kinetic_energy": "O 74%", "motion": "bends Cu₂O₆ groups"}, {"frequency_cm-1": 306, "symmetry": "Eu (⊥ c)", "relative_intensity": 3, "raman_active": false, "kinetic_energy": "Li 49%, O 47%"}, {"frequency_cm-1": 360, "symmetry": "B2g", "relative_intensity": null, "raman_active": true, "kinetic_energy": "Li 52%, O 47%"}, {"frequency_cm-1": 362, "symmetry": "A2g", "relative_intensity": null, "raman_active": false, "kinetic_energy": "Li 63%, O 30%"}, {"frequency_cm-1": 373, "symmetry": "B1u", "relative_intensity": null, "raman_active": false, "kinetic_energy": "O 75%", "motion": "bends Cu₂O₆ groups"}, {"frequency_cm-1": 404, "symmetry": "B1g", "relative_intensity": null, "raman_active": true, "kinetic_energy": "O 51%, Cu 25%, Li 24%"}, {"frequency_cm-1": 416, "symmetry": "Eu (⊥ c)", "relative_intensity": 6, "raman_active": false, "kinetic_energy": "Li 47%, O 41%"}, {"frequency_cm-1": 435, "symmetry": "A2g", "relative_intensity": null, "raman_active": false, "kinetic_energy": "Li 83%, O 17%"}, {"frequency_cm-1": 446, "symmetry": "B1g", "relative_intensity": null, "raman_active": true, "kinetic_energy": "Li 80%, O 17%"}, {"frequency_cm-1": 448, "symmetry": "A1g", "relative_intensity": null, "raman_active": true, "kinetic_energy": "Li 76%"}, {"frequency_cm-1": 453, "symmetry": "Eu (⊥ c)", "relative_intensity": 1, "raman_active": false, "kinetic_energy": "Li 93%"}, {"frequency_cm-1": 465, "symmetry": "A1g", "relative_intensity": null, "raman_active": true, "kinetic_energy": "Li 58%, O 24%, Cu 18%"}, {"frequency_cm-1": 469, "symmetry": "Eu (⊥ c)", "relative_intensity": 11, "raman_active": false, "kinetic_energy": "Li 68%, O 32%"}, {"frequency_cm-1": 489, "symmetry": "B1g", "relative_intensity": null, "raman_active": true, "kinetic_energy": "O 69%, Li 27%", "motion": "stretches Cu–O antisymmetrically"}, {"frequency_cm-1": 510, "symmetry": "A2g", "relative_intensity": null, "raman_active": false, "kinetic_energy": "O 73%, Li 24%", "motion": "stretches Cu–O antisymmetrically"}, {"frequency_cm-1": 512, "symmetry": "B2g", "relative_intensity": null, "raman_active": true, "kinetic_energy": "Li 54%, O 42%"}, {"frequency_cm-1": 514, "symmetry": "Eu (⊥ c)", "relative_intensity": 0, "raman_active": false, "kinetic_energy": "O 62%, Li 34%", "motion": "stretches Cu–O"}, {"frequency_cm-1": 523, "symmetry": "B1u", "relative_intensity": null, "raman_active": false, "kinetic_energy": "Li 76%, O 24%"}, {"frequency_cm-1": 525, "symmetry": "Eg", "relative_intensity": null, "raman_active": true, "kinetic_energy": "Li 73%, O 27%"}, {"frequency_cm-1": 533, "symmetry": "A2u (∥ c)", "relative_intensity": 49, "raman_active": false, "kinetic_energy": "Li 65%, O 34%"}, {"frequency_cm-1": 551, "symmetry": "Eu (⊥ c)", "relative_intensity": 24, "raman_active": false, "kinetic_energy": "O 69%, Li 28%", "motion": "stretches Cu–O"}, {"frequency_cm-1": 560, "symmetry": "B2g", "relative_intensity": null, "raman_active": true, "kinetic_energy": "O 52%, Li 48%"}, {"frequency_cm-1": 561, "symmetry": "B1g", "relative_intensity": null, "raman_active": true, "kinetic_energy": "Li 56%, O 43%"}, {"frequency_cm-1": 567, "symmetry": "A2g", "relative_intensity": null, "raman_active": false, "kinetic_energy": "Li 54%, O 46%"}, {"frequency_cm-1": 568, "symmetry": "A1u", "relative_intensity": null, "raman_active": false, "kinetic_energy": "Li 73%, O 27%"}, {"frequency_cm-1": 574, "symmetry": "A1g", "relative_intensity": null, "raman_active": true, "kinetic_energy": "O 67%, Li 33%"}, {"frequency_cm-1": 578, "symmetry": "Eu (⊥ c)", "relative_intensity": 19, "raman_active": false, "kinetic_energy": "O 55%, Li 44%"}, {"frequency_cm-1": 578, "symmetry": "Eg", "relative_intensity": null, "raman_active": true, "kinetic_energy": "Li 77%, O 23%"}, {"frequency_cm-1": 585, "symmetry": "A2u (∥ c)", "relative_intensity": 14, "raman_active": false, "kinetic_energy": "Li 83%, O 17%"}, {"frequency_cm-1": 594, "symmetry": "B2u", "relative_intensity": null, "raman_active": false, "kinetic_energy": "Li 84%, O 16%"}, {"frequency_cm-1": 595, "symmetry": "Eu (⊥ c)", "relative_intensity": 100, "raman_active": false, "kinetic_energy": "O 72%, Li 21%", "motion": "stretches Cu–O symmetrically"}, {"frequency_cm-1": 596, "symmetry": "Eg", "relative_intensity": null, "raman_active": true, "kinetic_energy": "Li 84%, O 16%"}, {"frequency_cm-1": 596, "symmetry": "A1g", "relative_intensity": null, "raman_active": true, "kinetic_energy": "O 73%, Li 26%", "motion": "stretches Cu–O symmetrically"}, {"frequency_cm-1": 610, "symmetry": "B1u", "relative_intensity": null, "raman_active": false, "kinetic_energy": "Li 87%"}, {"frequency_cm-1": 614, "symmetry": "B1g", "relative_intensity": null, "raman_active": true, "kinetic_energy": "O 72%, Cu 18%", "motion": "stretches Cu–O antisymmetrically"}, {"frequency_cm-1": 630, "symmetry": "Eu (⊥ c)", "relative_intensity": 8, "raman_active": false, "kinetic_energy": "O 58%, Li 22%, Cu 20%", "motion": "stretches Cu–O"}, {"frequency_cm-1": 647, "symmetry": "B2g", "relative_intensity": null, "raman_active": true, "kinetic_energy": "O 65%, Li 25%", "motion": "stretches Cu–O symmetrically"}, {"frequency_cm-1": 655, "symmetry": "Eu (⊥ c)", "relative_intensity": 7, "raman_active": false, "kinetic_energy": "O 66%, Cu 30%", "motion": "stretches Cu–O"}, {"frequency_cm-1": 657, "symmetry": "A2g", "relative_intensity": null, "raman_active": false, "kinetic_energy": "O 73%, Cu 19%", "motion": "stretches Cu–O antisymmetrically"}, {"frequency_cm-1": 665, "symmetry": "A1g", "relative_intensity": null, "raman_active": true, "kinetic_energy": "O 75%, Cu 18%", "motion": "stretches Cu–O symmetrically"}, {"frequency_cm-1": 671, "symmetry": "B2g", "relative_intensity": null, "raman_active": true, "kinetic_energy": "O 63%, Li 24%", "motion": "stretches Cu–O symmetrically"}]}, "ground_state": {"method": "r²SCAN", "program": "dft", "energy_above_hull_meV_per_atom": 0, "magnetic_order": "none"}, "notes_on_the_results": {"notes": ["The Born charges, as means over directions and each element's atoms, are 1.09 for Li, 1.28 for Cu and −1.52 for O. A line's dipole needn't follow from the mean Born charges, since their principal values run from 0.48 to 1.58 for Li, from 0.32 to 2.26 for Cu and from −2.27 to −0.84 for O."]}, "run_times": {"this_property": ["r²SCAN DFPT Γ-point phonons, permittivity and Born charges with their ground state (28 atoms, 72 k-points, further k-points of its own for the field's response): 56 s on 16 vCPUs (AMD EPYC).", "r²SCAN DFPT Γ-point phonons with their ground state (28 atoms, 216 k-points): 91 s on 16 vCPUs (AMD EPYC).", "Together these used 39 vCPU-minutes."]}}